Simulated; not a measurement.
{"formula": "C13H11NO", "space_group": "P-1", "property": "orbital make-up of the electronic states", "method": {"name": "r²SCAN+rVV10, with Löwdin's projections of the states", "program": "our DFT code", "known_error": "In our tests on 61 crystals, our DFT code and VASP agreed within 0.05 eV on a centre and 1 point on a share nine times in ten, but another choice of orbitals often changes a share by 10 to 60% of itself, and typically moves a centre by 0.1 eV, or by 0.3 for an early metal's d and 0.7 for a metal's p."}, "notes": ["Our DFT code projects the states on free atoms' orbitals, made orthogonal by Löwdin's method, and our own script averages over energy, so counts and shares are approximate.", "A shell's centre is the mean energy of the middle 80% of its filled states, over all its element's atoms, and its marks are the means around their 10% and 90% points. Its count includes its share of the bonds, so a formally empty shell has one too.", "Energies are from the valence-band top, and states are counted down to −12 eV. A shell may have gaps between its marks, so its centre is a mean and needn't be a level. Weight in a distant band can pull a mark far out, and the centre too.", "The shares of the highest filled and the lowest empty state are means over any states that are degenerate with them. Those within 0.3 eV can differ, since a flatter band nearby can outweigh that state.", "The rest of the states lies in shells that aren't named, such as most elements' outer s, or in no orbital, as between the atoms.", "The remaining notes are on the crystal's structure and ground state.", "In a crystal of molecules, the gap in r²SCAN+rVV10 was typically 35 to 45% narrower than by G₀W₀ in our tests."], "caution": "Some of these results are doubtful; see the notes after them.", "structure": {"cell": {"a": 5.334, "b": 7.477, "c": 12.247, "alpha": 72.1, "beta": 80.07, "gamma": 89.83}, "sites": [["C", "2i", 0.0257, 0.2223, 0.3883], ["C", "2i", 0.0769, 0.6814, 0.8049], ["C", "2i", 0.1354, 0.6916, 0.6882], ["C", "2i", 0.1463, 0.2441, 0.1532], ["C", "2i", 0.2085, 0.1801, 0.8145], ["C", "2i", 0.2171, 0.1833, 0.6998], ["C", "2i", 0.2472, 0.1479, 0.3461], ["C", "2i", 0.3099, 0.1586, 0.2293], ["C", "2i", 0.3736, 0.6476, 0.3562], ["C", "2i", 0.379, 0.6539, 0.2415], ["C", "2i", 0.4117, 0.2608, 0.8444], ["C", "2i", 0.4213, 0.2562, 0.9661], ["C", "2i", 0.425, 0.2702, 0.6143], ["H", "2i", 0.0218, 0.7885, 0.5202], ["H", "2i", 0.0331, 0.2707, 0.9973], ["H", "2i", 0.0453, 0.111, 0.8802], ["H", "2i", 0.0615, 0.1162, 0.678], ["H", "2i", 0.206, 0.6197, 0.8638], ["H", "2i", 0.2118, 0.578, 0.4226], ["H", "2i", 0.223, 0.5911, 0.2174], ["H", "2i", 0.308, 0.6309, 0.6581], ["H", "2i", 0.3736, 0.078, 0.4047], ["H", "2i", 0.4299, 0.2736, 0.5248], ["H", "2i", 0.4811, 0.0987, 0.1981], ["O", "2i", 0.374, 0.7409, 0.0006], ["N", "2i", 0.1902, 0.2512, 0.0354]], "relaxed_in": "r²SCAN+rVV10", "starting_structure": "a measured one from the Crystallography Open Database"}, "values": {"filled_shells": {"C 2p": {"electrons_per_atom": 2.8, "centre_eV": -4.64, "lower_mark_eV": -9.4, "upper_mark_eV": -0.9}, "H 1s": {"electrons_per_atom": 0.7, "centre_eV": -5.82, "lower_mark_eV": -9.8, "upper_mark_eV": -3.0}, "O 2p": {"electrons_per_atom": 4.7, "centre_eV": -3.05, "lower_mark_eV": -6.6, "upper_mark_eV": -0.7}, "N 2p": {"electrons_per_atom": 3.8, "centre_eV": -5.9, "lower_mark_eV": -10.6, "upper_mark_eV": -0.7}}, "shares_within_0.3_eV_of_the_valence_band_top_percent": {"C 2p": 67, "N 2p": 22, "O 2p": 9, "the rest": 1}, "shares_within_0.3_eV_of_the_conduction_band_bottom_percent": {"C 2p": 81, "O 2p": 11, "N 2p": 3, "H 1s": 1, "the rest": 5}, "shares_of_the_highest_filled_state_percent": {"C 2p": 71, "N 2p": 20, "O 2p": 8, "the rest": 1}, "shares_of_the_lowest_empty_state_percent": {"C 2p": 81, "O 2p": 10, "N 2p": 3, "H 1s": 1, "the rest": 5}}, "ground_state": {"method": "r²SCAN+rVV10", "program": "our DFT code", "energy_above_hull_meV_per_atom": 158, "magnetic_order": "none"}, "notes_on_the_results": {"notes": ["What a shell has below the lowest energy that is counted, as in the 2s bands of N, O and F, is left out, so its count can be short. That limit may run through a band here, so the marks and centres of N 2p may depend on it.", "The remaining notes are on the crystal's structure and ground state.", "Its volume ends 8% smaller and its cell's b ends 6% shorter than in the measured structure from which it began. The calculation leaves out thermal and zero-point expansion."]}, "run_times": {"this_property": ["Our DFT code, r²SCAN+rVV10 single point with density of states (52 atoms, 60 k-points, 440-point k-mesh for the density of states): 96 s on 16 vCPUs (AMD EPYC)."]}}